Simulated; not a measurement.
{"formula": "BaSi4O9", "space_group": "P-6c2", "property": "point defect", "of": {"defect": "K on Ba's site"}, "method": {"name": "DD-RSH-CAM supercell at one k-point, with the atoms relaxed from where r²SCAN left them after a search in PBEsol, and corrected for its size, with r²SCAN's changes of energy in a larger supercell of 224 atoms", "program": "VASP 6.6.1, with our DFT code for the band gap and the permittivities, and pydefect 0.10.1 for the correction", "known_error": "Four deep acceptors' levels were 0.4 to 1.2 eV deeper than measured; those tests had no larger supercell and no relaxation in the hybrid."}, "notes": ["Charges from +1 to −1 were calculated, in a supercell of 84 atoms whose images lie 11.3 Å apart. There, at one mean-value k-point, away from Γ, VASP relaxed eleven defect structures with PBEsol, and then, with r²SCAN, the best at each charge that the defect held. A relaxation stops, often at its first step in the second functional, once it is predicted to gain under 4 meV more in the first or 8 meV in the second, and that gain is counted. One that runs out of steps may have up to 50 meV left. The size correction (after Kumagai and Oba) uses a static permittivity of 7.6 to 8.3 by axis.", "This K has no valence electron left to give once the defect's charge is −1, so at +1 the further holes are on the host's atoms, some of which may have formed a new bond. Only the nearest neighbours are listed, so longer bonds may be left out.", "The remaining notes are on the crystal's structure and ground state.", "The gap in r²SCAN is typically 20 to 30% too narrow, by our tests."], "caution": "Some of these results are doubtful; see the notes after them.", "values": {"host_band_gap_eV": 8.5, "stable_charges": [1, 0, -1], "further_charges_may_be_stable": true, "transition_levels": [{"charges": "+1/0", "above_valence_band_eV": 1.59, "below_conduction_band_eV": 6.91}, {"charges": "0/-1", "above_valence_band_eV": 2.16, "below_conduction_band_eV": 6.34}], "capture_of_a_carrier": {"charge_before": 0, "captures": "electron", "zero_phonon_line_eV": 6.34, "relaxation_energy_eV": 1.79, "mean_phonon_energy_meV": 89, "huang_rhys_factor": 20.0, "classical_barrier_to_nonradiative_capture_eV": 2.9, "emission_peak_if_radiative_eV": 4.56, "emission_width_at_300_K_eV": 0.97}}, "structure": {"cell": {"a": 6.511, "c": 9.376}, "sites": [["Ba", "2a", 0, 0, 0], ["Si", "2c", "1/3", "2/3", 0], ["Si", "6k", 0.4544, 0.0328, 0.25], ["O", "6k", 0.4024, 0.2567, 0.25], ["O", "12l", 0.1102, 0.4395, 0.107]], "relaxed_in": "r²SCAN", "starting_structure": "a calculated one from the Materials Project"}, "ground_state": {"method": "r²SCAN", "program": "our DFT code", "energy_above_hull_meV_per_atom": 9, "magnetic_order": "none"}, "notes_on_the_results": {"notes": ["VASP then relaxed the perfect cell and three of the defect's structures in DD-RSH-CAM, on the same lattice. The perfect cell's atoms moved by up to 0.03 Å, which gained 0.31 eV, and the defect's structures were given the same moves beforehand. The valence-band top is the perfect cell's highest level, moved by r²SCAN's step from its k-point to the true top. The gap of 8.50 eV is DD-RSH-CAM's by our DFT code on r²SCAN's structure, less the 0.10 eV by which relaxing narrowed it at the cell's k-point. DD-RSH-CAM's share of exact exchange falls from 100% at short range to 36% at long range, which is the inverse of the crystal's electronic permittivity, and is half way between at 0.3 Å.", "With r²SCAN, VASP also relaxed the states that are stable or nearly so in a larger supercell, of 224 atoms whose images lie 14.7 Å apart, and corrected them likewise. That changed their energies by +0.01 eV at 0 and 0.00 eV at −1. DD-RSH-CAM wasn't run in that cell, and its energies at those charges are given the same changes.", "As the Fermi level rises through the gap, the defect's charge goes from +1 to 0, then −1. (+1/0) lies 1.59 eV above the valence-band top and 6.91 eV below the conduction-band bottom. (0/−1) lies 2.16 eV above the valence-band top and 6.34 eV below the conduction-band bottom.", "Counting from the valence-band top, the study from r²SCAN's energies, in HSE06's gap of 6.2 eV, has (0/−1) at 1.28 eV. That puts (0/−1) 4.90 eV below HSE06's conduction-band bottom. That study's energy at a charge of 0 isn't plain r²SCAN's, whose self-interaction tends to spread a carrier. The trapped hole's energy is taken from its orbital, as calculated in the same structure without that carrier.", "At a charge of −1, it has 12 O at 2.83 to 3.34 Å, where Ba had 12 O at 2.79 to 3.30 Å. At a charge of 0, with one unpaired electron and 81% of the atoms' spin on one O, it has 12 O at 2.71 to 3.44 Å, where Ba had 12 O at 2.79 to 3.30 Å. At a charge of +1, it has 11 O at 2.73 to 3.42 Å, where Ba had 12 O at 2.79 to 3.30 Å (of which 1 O is now 3.59 Å away), and one O atom has moved 1.3 Å off its site.", "The defect's own relaxation in DD-RSH-CAM gained 0.37 eV at +1, 0.10 eV at 0 and 0.01 eV at −1. With self-interaction taken out, the study in r²SCAN traps a hole 1.28 eV from the valence-band top, at a charge of 0. Methods can differ by half an eV or more on such a carrier, even on one structure.", "At a charge of 0 the defect can capture an electron from the conduction-band bottom, which frees 6.34 eV. The atoms then move, by 2.4 amu^½ Å in mass-weighted distance, and give 1.79 eV to phonons, so the emission peaks at 4.56 eV. Of that relaxation, 0.42 eV is the correction for the cell's size, mostly for the ions' polarisation beyond it. The motion and its forces are only those within the cell. By the forces that set off that motion, the phonons' mean energy is 89 meV, and so the Huang–Rhys factor is 20. That makes the band 0.94 eV wide at half its height in the cold, and 0.97 eV at 300 K. The two states' parabolas cross 2.9 eV up, which is the classical barrier to capture without light. Any error in DD-RSH-CAM's gap passes into these energies. Stiff modes rule the phonons' mean energy, so the Huang–Rhys factor is a lower bound. This hybrid's light wasn't checked against measurement.", "No starting structure put a second hole into the first one's distortion, so a state with two may lie lower than any here, which would deepen its level or add one.", "In the study in r²SCAN, the last hole at a charge of +1 is bound hardly more deeply, if at all, than one that traps itself in the perfect crystal, which gains 0.69 eV with its self-interaction avoided. So it may belong or pass to the host, and that charge may not be stable. In our tests on nine oxides of Zn, Cd or main-group metals, DD-RSH-CAM's gap was always wider than the measured one, by 0.7 eV on average. So this gap may be too wide, and levels may lie nearer one edge or both than is given."]}, "run_times": {"this_property": ["Our DFT code, r²SCAN DFPT permittivity and Born charges with their ground state (28 atoms, 48 k-points, further k-points of its own for the field's response): 20 s on 16 vCPUs (AMD EPYC).", "Our DFT code, RPA@r²SCAN dielectric matrix at one q-point with its ground state (28 atoms, 4 k-points, 1,436 empty bands, 150 eV screening cutoff): 46 s on 16 vCPUs (AMD EPYC).", "Our DFT code, DD-RSH-CAM single point (28 atoms, 18 k-points): 43 s on 16 vCPUs (AMD EPYC).", "Our DFT code, DD-RSH-CAM's screened stand-in single point with band energies (28 atoms, 18 k-points, bands at 2 k-points): 76 s on 16 vCPUs (AMD EPYC).", "Our DFT code, r²SCAN single point (28 atoms, 48 k-points): 16 s on 4 vCPUs (Intel Xeon 6975P-C).", "Our DFT code, HSE06 single point with band energies (28 atoms, 18 k-points, bands at 2 k-points): 70 s on 16 vCPUs (AMD EPYC).", "Our DFT code, r²SCAN single point with band energies (28 atoms, 75 k-points, bands at 4 k-points): 17 s on 4 vCPUs (AMD EPYC).", "Our DFT code, r²SCAN DFPT Γ-point phonons, permittivity and Born charges with their ground state (28 atoms, 48 k-points, further k-points of its own for the field's response): 5 s on one H100 GPU.", "pydefect, finite-size charge corrections, 21 runs: 2 to 4 s each on 4 vCPUs, summing to 48 s.", "Its runs, timed or not, include those on the perfect crystal, and the semilocal search for the defect's structures."]}}